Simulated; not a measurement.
{"pair": "Mn–Ba", "atomic_numbers": [25, 56], "series": ["Short-range repulsion between Mn and another atom", "Short-range repulsion between Ba and another atom"], "about": "The energy of two neutral atoms as they're pushed together, over that of the separate atoms in the same method. It sets how an ion scatters and slows in plasma etching, sputtering and implantation. Each value is that of the lowest electronic state found with the nuclei at rest. A real collision can be too fast to stay in that state, and can eject electrons, and in a solid the neighbours change the last few eV.", "method": "All-electron calculations in PySCF, spin-unrestricted, with scalar relativity (spin-free X2C), Gaussian nuclei, density fitting and no spin–orbit coupling. The basis is Dyall's uncontracted all-electron triple-zeta one, to which we added even-tempered diffuse functions, and d and f functions in its gaps. It has no counterpoise correction. Of the functionals, r²SCAN is the main one, and only ωB97M-V has a term for dispersion.", "search": "At each distance r²SCAN searched the spins and the numbers of filled σ, π, δ and φ orbitals, in the like double-zeta basis, with real orbitals and the symmetry C2v. It moved one electron at a time, tried the neighbouring distances' configurations and orbitals, and tried opposite spins on the two atoms. The other methods ranked up to twelve of its configurations within 2 eV of its lowest, in that basis. Its own lowest few and each of theirs were then run in the triple-zeta basis, where each method gives its lowest. They all start from r²SCAN's orbitals, so they can miss a state that it puts higher or lacks, as where Hartree–Fock would part the two spins further, or slide into another of the same symmetry. No solution's stability was tested, so one may be a saddle point, and too high. For each free atom, up to eight within 2 eV were run in every method. A d-block atom was also run from every high-spin filling of its s and d orbitals, and of their hybrids. Under about 100 eV, Hartree–Fock then made a like search of its own for the pair, and gives the lower of its two results. MP2 and CCSD(T) weren't run on that search's states.", "correlated_methods": "CCSD(T) is unrestricted MP2 in the triple-zeta basis, plus the difference between CCSD(T) and MP2 in the double-zeta one, without its highest empty orbitals. For the pair it's the lowest over the configurations that are lowest in r²SCAN, ωB97M-V or MP2. A run with an amplitude over 0.6 has broken down, and isn't counted, for the pair or for an atom. CCSD(T) also needs the same Hartree–Fock determinant in both bases. So under 100 eV it isn't given where a jump in the difference between their MP2 correlation energies suggests otherwise, as at about 0.2% of points. MP2 and CCSD(T) correlate the outer 35 of the 81 electrons, and are given only at distances where a gap still lies between those and the rest. In MP2 tests of four heavy pairs that freeze shallow shells, that raised the repulsion by up to 4% at 20 to 110 eV, and by up to 16% at a few eV.", "formulas": "ZBL, Kr–C and Molière aren't calculations of this pair. They're the general screened Coulomb formulas that simulators of sputtering and implantation use, with the last two on Firsov's screening length, as in SDTrimSP's manual (Mutzke et al., report IPP 2019-02).", "numerical_checks": "A sample of 89 pairs was searched again, about twice as widely. Atoms with open d shells are the hardest to search, and there is one such atom in 39 of those pairs, and two in 14. Of the sample's 1845 distances, the second search was over 0.05 eV lower at 5 (at worst by 0.08 eV, for Mg–La at 2.2 Å, or 4% of its energy of 2.11 eV), and the first at 4 (at worst by 0.12 eV, for Br–Zr at 2 Å, or 7.1% of its energy of -1.67 eV). At 24 test geometries of 12 pairs, a much finer grid, exact integrals on the same density, and dropping fewer nearly dependent functions each moved r²SCAN's repulsion by at most 0.004 eV, and at most 0.7%.", "lab_check": "This sort of pair hasn't been checked against measurements, which we have only for pairs of noble gases. Pairs of noble gases missed our check against 26 curves of 14 pairs, which were fitted to the scattering of fast beams between 1954 and 1974, and mostly come from one review (Leonas, Sov. Phys. Usp. 15, 266 (1973)). At the middles of those curves, from 0.4 to 78 eV, r²SCAN's closest approach is off by a mean 5.4% (the mark was 5%, the signed mean is +3.7% and the worst 13%), CCSD(T)'s by 5.4% and the ZBL formula's by 9.7%. In its changes between pairs, of a mean 0.61 Å, r²SCAN is off by 21% (the mark was a third), with the right sign in 219 of the 222 over 0.1 Å.", "doubts": ["Some of these results are doubtful; see the notes after them."], "free_atoms_in_r²SCAN": {"Mn": {"spin": 5, "highest_filled_level_eV": -4.55}, "Ba": {"spin": 0, "highest_filled_level_eV": -3.21}}, "energies_eV": [{"distance_Å": 0.3, "r²SCAN": 8591.2, "LDA": 8568.8, "PBE0": 8587.2, "ωB97M-V": 8592.2, "Hartree–Fock": 8606.8, "ZBL": 8868.7, "Kr–C": 8501.7, "Molière": 8956.6}, {"distance_Å": 0.35, "r²SCAN": 5800.5, "LDA": 5779.9, "PBE0": 5797.9, "ωB97M-V": 5802.8, "Hartree–Fock": 5820.1, "ZBL": 5961.9, "Kr–C": 5715.5, "Molière": 6289.8}, {"distance_Å": 0.4, "r²SCAN": 4071.6, "LDA": 4054.7, "PBE0": 4070.4, "ωB97M-V": 4074.5, "Hartree–Fock": 4090.3, "MP2": 4081.6, "CCSD(T)": 4083.3, "ZBL": 4146.9, "Kr–C": 3966.1, "Molière": 4556.9}, {"distance_Å": 0.45, "r²SCAN": 2909.6, "LDA": 2895.4, "PBE0": 2908.5, "ωB97M-V": 2912.2, "Hartree–Fock": 2926.9, "MP2": 2918.3, "CCSD(T)": 2919.9, "ZBL": 2964.4, "Kr–C": 2823.4, "Molière": 3375.7}, {"distance_Å": 0.5, "r²SCAN": 2078.9, "LDA": 2067.1, "PBE0": 2077.9, "ωB97M-V": 2081.3, "Hartree–Fock": 2092.8, "MP2": 2085.6, "CCSD(T)": 2086.9, "ZBL": 2166.8, "Kr–C": 2052.9, "Molière": 2542.1}, {"distance_Å": 0.6, "r²SCAN": 1118.8, "LDA": 1110.3, "PBE0": 1118.9, "ωB97M-V": 1121.5, "Hartree–Fock": 1132.2, "MP2": 1124.2, "CCSD(T)": 1126.0, "ZBL": 1219.7, "Kr–C": 1142.2, "Molière": 1492.3}, {"distance_Å": 0.7, "r²SCAN": 654.4, "LDA": 647.4, "PBE0": 655.2, "ωB97M-V": 657.4, "Hartree–Fock": 669.1, "MP2": 659.0, "CCSD(T)": 661.6, "ZBL": 723.5, "Kr–C": 669.8, "Molière": 904.4}, {"distance_Å": 0.8, "r²SCAN": 402.3, "LDA": 396.4, "PBE0": 403.7, "ωB97M-V": 405.5, "Hartree–Fock": 418.2, "MP2": 405.7, "CCSD(T)": 409.1, "ZBL": 446.2, "Kr–C": 408.4, "Molière": 560.3}, {"distance_Å": 0.9, "r²SCAN": 246.2, "LDA": 240.9, "PBE0": 247.6, "ωB97M-V": 249.1, "Hartree–Fock": 262.0, "MP2": 247.9, "CCSD(T)": 251.9, "ZBL": 283.7, "Kr–C": 256.3, "Molière": 352.8}, {"distance_Å": 1.0, "r²SCAN": 151.1, "LDA": 146.6, "PBE0": 152.6, "ωB97M-V": 153.8, "Hartree–Fock": 165.7, "MP2": 152.0, "CCSD(T)": 156.0, "ZBL": 184.9, "Kr–C": 164.4, "Molière": 224.9}, {"distance_Å": 1.1, "r²SCAN": 95.32, "LDA": 91.46, "PBE0": 96.78, "ωB97M-V": 97.75, "Hartree–Fock": 108.6, "MP2": 95.88, "CCSD(T)": 99.46, "ZBL": 123.2, "Kr–C": 107.2, "Molière": 144.9}, {"distance_Å": 1.2, "r²SCAN": 61.53, "LDA": 58.15, "PBE0": 62.79, "ωB97M-V": 63.62, "Hartree–Fock": 73.79, "MP2": 61.44, "CCSD(T)": 65.04, "ZBL": 83.64, "Kr–C": 70.76, "Molière": 94.09}, {"distance_Å": 1.3, "r²SCAN": 39.17, "LDA": 36.08, "PBE0": 40.38, "ωB97M-V": 41.1, "Hartree–Fock": 51.0, "MP2": 38.3, "CCSD(T)": 42.24, "ZBL": 57.79, "Kr–C": 47.19, "Molière": 61.54}, {"distance_Å": 1.4, "r²SCAN": 24.93, "LDA": 22.08, "PBE0": 26.14, "ωB97M-V": 26.8, "Hartree–Fock": 35.82, "MP2": 23.27, "CCSD(T)": 27.63, "ZBL": 40.57, "Kr–C": 31.71, "Molière": 40.49}, {"distance_Å": 1.5, "r²SCAN": 15.79, "LDA": 13.15, "PBE0": 17.01, "ωB97M-V": 17.64, "Hartree–Fock": 25.84, "MP2": 15.88, "CCSD(T)": 18.2, "ZBL": 28.9, "Kr–C": 21.45, "Molière": 26.77}, {"distance_Å": 1.6, "r²SCAN": 9.971, "LDA": 7.505, "PBE0": 11.21, "ωB97M-V": 11.82, "Hartree–Fock": 19.19, "MP2": 7.784, "CCSD(T)": 12.3, "ZBL": 20.86, "Kr–C": 14.59, "Molière": 17.78}, {"distance_Å": 1.8, "r²SCAN": 3.708, "LDA": 1.782, "PBE0": 4.662, "ωB97M-V": 5.322, "Hartree–Fock": 11.21, "MP2": 4.484, "CCSD(T)": 5.73, "ZBL": 11.26, "Kr–C": 6.834, "Molière": 7.935}, {"distance_Å": 2.0, "r²SCAN": 1.163, "LDA": -0.383, "PBE0": 2.143, "ωB97M-V": 2.805, "Hartree–Fock": 6.784, "MP2": 0.846, "CCSD(T)": 3.075, "ZBL": 6.321, "Kr–C": 3.245, "Molière": 3.585}, {"distance_Å": 2.2, "r²SCAN": 0.185, "LDA": -0.919, "PBE0": 1.125, "ωB97M-V": 1.815, "Hartree–Fock": 4.35, "MP2": 3.121, "CCSD(T)": 2.048, "ZBL": 3.661, "Kr–C": 1.557, "Molière": 1.636}, {"distance_Å": 2.4, "r²SCAN": -0.276, "LDA": -1.006, "PBE0": 0.604, "ωB97M-V": 1.346, "Hartree–Fock": 2.928, "MP2": 2.384, "CCSD(T)": 1.585, "ZBL": 2.172, "Kr–C": 0.754, "Molière": 0.753}, {"distance_Å": 2.6, "r²SCAN": -0.5, "LDA": -0.948, "PBE0": 0.319, "ωB97M-V": 1.111, "Hartree–Fock": 1.909, "MP2": 1.863, "CCSD(T)": 1.331, "ZBL": 1.312, "Kr–C": 0.367, "Molière": 0.349}], "closest_approach": {"about": "The turning point of a head-on collision with that energy in the centre-of-mass frame, by interpolating each method's energies.", "values": [{"energy_eV": 1, "distance_Å": {"r²SCAN": 2.023, "LDA": 1.85, "PBE0": 2.238, "ZBL": 2.71, "Kr–C": 2.322, "Molière": 2.327}, "formulas'_errors_in_%_of_r²SCAN's_distance": {"ZBL": 33.9, "Kr–C": 14.7, "Molière": 15.0}, "of_the_methods_but_Hartree–Fock": {"spread_in_%_of_r²SCAN's_distance": 19.2, "against_ZBL": "all stop the atoms closer together"}}, {"energy_eV": 3, "distance_Å": {"r²SCAN": 1.84, "LDA": 1.738, "PBE0": 1.909, "ωB97M-V": 1.975, "Hartree–Fock": 2.388, "MP2": 2.257, "CCSD(T)": 2.01, "ZBL": 2.275, "Kr–C": 2.021, "Molière": 2.045}, "formulas'_errors_in_%_of_r²SCAN's_distance": {"ZBL": 23.7, "Kr–C": 9.9, "Molière": 11.2}, "of_the_methods_but_Hartree–Fock": {"spread_in_%_of_r²SCAN's_distance": 28.2, "against_ZBL": "all stop the atoms closer together"}}, {"energy_eV": 10, "distance_Å": {"r²SCAN": 1.599, "LDA": 1.55, "PBE0": 1.626, "ωB97M-V": 1.641, "Hartree–Fock": 1.844, "MP2": 1.561, "CCSD(T)": 1.652, "ZBL": 1.84, "Kr–C": 1.699, "Molière": 1.742}, "formulas'_errors_in_%_of_r²SCAN's_distance": {"ZBL": 15.0, "Kr–C": 6.2, "Molière": 8.9}, "of_the_methods_but_Hartree–Fock": {"spread_in_%_of_r²SCAN's_distance": 6.4, "against_ZBL": "all stop the atoms closer together"}}, {"energy_eV": 30, "distance_Å": {"r²SCAN": 1.359, "LDA": 1.338, "PBE0": 1.368, "ωB97M-V": 1.373, "Hartree–Fock": 1.453, "MP2": 1.348, "CCSD(T)": 1.38, "ZBL": 1.489, "Kr–C": 1.414, "Molière": 1.472}, "formulas'_errors_in_%_of_r²SCAN's_distance": {"ZBL": 9.5, "Kr–C": 4.0, "Molière": 8.3}, "of_the_methods_but_Hartree–Fock": {"spread_in_%_of_r²SCAN's_distance": 3.1, "against_ZBL": "all stop the atoms closer together"}}, {"energy_eV": 100, "distance_Å": {"r²SCAN": 1.089, "LDA": 1.081, "PBE0": 1.093, "ωB97M-V": 1.095, "Hartree–Fock": 1.121, "MP2": 1.091, "CCSD(T)": 1.099, "ZBL": 1.153, "Kr–C": 1.116, "Molière": 1.186}, "formulas'_errors_in_%_of_r²SCAN's_distance": {"ZBL": 5.9, "Kr–C": 2.5, "Molière": 8.9}, "of_the_methods_but_Hartree–Fock": {"spread_in_%_of_r²SCAN's_distance": 1.7, "against_ZBL": "all stop the atoms closer together"}}, {"energy_eV": 300, "distance_Å": {"r²SCAN": 0.86, "LDA": 0.856, "PBE0": 0.861, "ωB97M-V": 0.862, "Hartree–Fock": 0.871, "MP2": 0.861, "CCSD(T)": 0.864, "ZBL": 0.887, "Kr–C": 0.866, "Molière": 0.936}, "formulas'_errors_in_%_of_r²SCAN's_distance": {"ZBL": 3.2, "Kr–C": 0.7, "Molière": 8.8}, "of_the_methods_but_Hartree–Fock": {"spread_in_%_of_r²SCAN's_distance": 0.9, "against_ZBL": "all stop the atoms closer together"}}, {"energy_eV": 1000, "distance_Å": {"r²SCAN": 0.62, "LDA": 0.618, "PBE0": 0.62, "ωB97M-V": 0.62, "Hartree–Fock": 0.622, "MP2": 0.621, "CCSD(T)": 0.621, "ZBL": 0.637, "Kr–C": 0.624, "Molière": 0.68}, "formulas'_errors_in_%_of_r²SCAN's_distance": {"ZBL": 2.8, "Kr–C": 0.7, "Molière": 9.6}, "of_the_methods_but_Hartree–Fock": {"spread_in_%_of_r²SCAN's_distance": 0.4, "against_ZBL": "all stop the atoms closer together"}}, {"energy_eV": 3000, "distance_Å": {"r²SCAN": 0.4454, "LDA": 0.4447, "PBE0": 0.4454, "ωB97M-V": 0.4456, "Hartree–Fock": 0.4463, "MP2": 0.4459, "CCSD(T)": 0.446, "ZBL": 0.4482, "Kr–C": 0.4408, "Molière": 0.4705}, "formulas'_errors_in_%_of_r²SCAN's_distance": {"ZBL": 0.6, "Kr–C": -1.0, "Molière": 5.6}, "of_the_methods_but_Hartree–Fock": {"spread_in_%_of_r²SCAN's_distance": 0.3, "against_ZBL": "all stop the atoms closer together"}}]}, "momentum_transfer_cross_section": {"about": "The classical scattering integral of 1 − cos θ over the impact area, at that energy in the centre-of-mass frame, by our own quadrature. A calculated curve counts only where it's positive, so the pair's attraction is left out. The nuclear stopping is the energy that the moving atom loses to one at rest, integrated over the impact area, and so is that area times half its loss in a head-on collision. It's for the elements' mean masses, and leaves out electronic stopping.", "values": [{"energy_eV": 100, "area_Å²": {"r²SCAN": 4.3, "LDA": 4.23, "PBE0": 4.32, "ZBL": 4.87, "Kr–C": 4.53, "Molière": 5.04}, "formulas'_errors_in_%_of_r²SCAN's_area": {"ZBL": 13.3, "Kr–C": 5.4, "Molière": 17.2}, "nuclear_stopping": {"Mn on Ba": {"energy_in_the_laboratory_eV": 140, "eV_Å²": {"r²SCAN": 246.0, "ZBL": 278.0}}, "Ba on Mn": {"energy_in_the_laboratory_eV": 350, "eV_Å²": {"r²SCAN": 614.0, "ZBL": 696.0}}}}, {"energy_eV": 300, "area_Å²": {"r²SCAN": 2.73, "LDA": 2.71, "PBE0": 2.74, "ZBL": 2.96, "Kr–C": 2.81, "Molière": 3.24}, "formulas'_errors_in_%_of_r²SCAN's_area": {"ZBL": 8.1, "Kr–C": 2.7, "Molière": 18.5}, "nuclear_stopping": {"Mn on Ba": {"energy_in_the_laboratory_eV": 420, "eV_Å²": {"r²SCAN": 469.0, "ZBL": 507.0}}, "Ba on Mn": {"energy_in_the_laboratory_eV": 1050, "eV_Å²": {"r²SCAN": 1170.0, "ZBL": 1270.0}}}}, {"energy_eV": 1000, "area_Å²": {"r²SCAN": 1.5, "LDA": 1.49, "PBE0": 1.5, "ZBL": 1.58, "Kr–C": 1.52, "Molière": 1.8}, "formulas'_errors_in_%_of_r²SCAN's_area": {"ZBL": 5.3, "Kr–C": 1.0, "Molière": 19.7}, "nuclear_stopping": {"Mn on Ba": {"energy_in_the_laboratory_eV": 1400, "eV_Å²": {"r²SCAN": 859.0, "ZBL": 904.0}}, "Ba on Mn": {"energy_in_the_laboratory_eV": 3500, "eV_Å²": {"r²SCAN": 2150.0, "ZBL": 2260.0}}}}, {"energy_eV": 3000, "area_Å²": {"r²SCAN": 0.793, "LDA": 0.791, "PBE0": 0.793, "ZBL": 0.818, "Kr–C": 0.789, "Molière": 0.923}, "formulas'_errors_in_%_of_r²SCAN's_area": {"ZBL": 3.1, "Kr–C": -0.5, "Molière": 16.3}, "nuclear_stopping": {"Mn on Ba": {"energy_in_the_laboratory_eV": 4200, "eV_Å²": {"r²SCAN": 1360.0, "ZBL": 1400.0}}, "Ba on Mn": {"energy_in_the_laboratory_eV": 10499, "eV_Å²": {"r²SCAN": 3400.0, "ZBL": 3500.0}}}}]}, "electronic_states": {"about": "In r²SCAN. The screening is the energy as a share of the bare nuclei's repulsion. The spin is the excess of electrons with one spin over those with the other, or 2S. Where S² is well over S(S + 1), the determinant mixes several spin states, and its spin needn't be the true ground state's. Other methods' spins are given where their lowest configuration's differs. A dipole is positive if the second atom's end is. The next configuration's energy is over the lowest's, and is given only where one that was run lies within 1 eV. It has to differ in its numbers of σ, π, δ or φ electrons, or of doubly filled orbitals.", "values": [{"distance_Å": 0.3, "screening": 0.128, "electrons": "32 σ, 32 π, 13 δ, 4 φ", "S²": 0.75, "highest_filled_level_eV": -3.33, "dipole_D": 1.99, "starts_tried": 16}, {"distance_Å": 0.35, "screening": 0.101, "electrons": "31 σ, 34 π, 12 δ, 4 φ", "spin": 3, "S²": 3.76, "highest_filled_level_eV": -4.42, "dipole_D": 0.43, "starts_tried": 21}, {"distance_Å": 0.4, "screening": 0.0808, "electrons": "31 σ, 36 π, 12 δ, 2 φ", "S²": 1.76, "highest_filled_level_eV": -4.79, "dipole_D": -2.2, "next_configuration_eV": 0.63, "starts_tried": 19}, {"distance_Å": 0.45, "screening": 0.0649, "electrons": "32 σ, 36 π, 12 δ, 1 φ", "S²": 0.75, "highest_filled_level_eV": -3.07, "dipole_D": 0.04, "starts_tried": 16}, {"distance_Å": 0.5, "screening": 0.0516, "electrons": "32 σ, 36 π, 13 δ", "S²": 0.76, "highest_filled_level_eV": -2.58, "dipole_D": -0.4, "next_configuration_eV": 0.95, "starts_tried": 9}, {"distance_Å": 0.6, "screening": 0.0333, "electrons": "33 σ, 36 π, 12 δ", "S²": 0.76, "highest_filled_level_eV": -2.46, "dipole_D": 0.98, "next_configuration_eV": 0.65, "starts_tried": 9}, {"distance_Å": 0.7, "screening": 0.0227, "electrons": "33 σ, 36 π, 12 δ", "S²": 0.76, "highest_filled_level_eV": -2.51, "dipole_D": 0.83, "starts_tried": 8}, {"distance_Å": 0.8, "screening": 0.016, "electrons": "33 σ, 36 π, 12 δ", "S²": 0.76, "highest_filled_level_eV": -4.21, "dipole_D": 1.97, "starts_tried": 6}, {"distance_Å": 0.9, "screening": 0.011, "electrons": "33 σ, 36 π, 12 δ", "S²": 0.75, "highest_filled_level_eV": -3.27, "dipole_D": 2.15, "starts_tried": 6}, {"screening": 0.00749, "electrons": "33 σ, 36 π, 12 δ", "S²": 0.75, "highest_filled_level_eV": -3.41, "dipole_D": 1.64, "starts_tried": 7}, {"distance_Å": 1.1, "screening": 0.0052, "electrons": "33 σ, 36 π, 12 δ", "S²": 0.76, "highest_filled_level_eV": -4.45, "dipole_D": 0.88, "starts_tried": 9}, {"distance_Å": 1.2, "screening": 0.00366, "electrons": "34 σ, 36 π, 11 δ", "S²": 0.75, "highest_filled_level_eV": -4.33, "dipole_D": 0.18, "next_configuration_eV": 0.55, "starts_tried": 13}, {"distance_Å": 1.3, "screening": 0.00253, "electrons": "34 σ, 36 π, 11 δ", "S²": 0.75, "highest_filled_level_eV": -3.73, "dipole_D": 0.34, "next_configuration_eV": 0.93, "starts_tried": 14}, {"distance_Å": 1.4, "screening": 0.00173, "electrons": "34 σ, 36 π, 11 δ", "S²": 0.75, "highest_filled_level_eV": -3.08, "dipole_D": 0.45, "spin_in_other_methods": {"Hartree–Fock": 3}, "starts_tried": 14}, {"distance_Å": 1.5, "screening": 0.00117, "electrons": "34 σ, 36 π, 11 δ", "S²": 0.76, "highest_filled_level_eV": -2.65, "dipole_D": 0.62, "spin_in_other_methods": {"Hartree–Fock": 3}, "starts_tried": 14}, {"distance_Å": 1.6, "screening": 0.000791, "electrons": "34 σ, 36 π, 11 δ", "S²": 0.76, "highest_filled_level_eV": -2.34, "dipole_D": 0.95, "spin_in_other_methods": {"Hartree–Fock": 3}, "next_configuration_eV": 0.43, "starts_tried": 17}, {"distance_Å": 1.8, "screening": 0.000331, "electrons": "35 σ, 36 π, 10 δ", "spin": 3, "S²": 3.87, "highest_filled_level_eV": -2.97, "dipole_D": 5.35, "next_configuration_eV": 0.52, "starts_tried": 17}, {"distance_Å": 2.0, "screening": 0.000115, "electrons": "35 σ, 36 π, 10 δ", "spin": 3, "S²": 4.12, "highest_filled_level_eV": -3.3, "dipole_D": 5.6, "next_configuration_eV": 0.91, "starts_tried": 16}, {"distance_Å": 2.2, "screening": 2.02e-05, "electrons": "35 σ, 36 π, 10 δ", "spin": 3, "S²": 4.48, "highest_filled_level_eV": -3.28, "dipole_D": 5.47, "next_configuration_eV": 0.69, "starts_tried": 17}, {"distance_Å": 2.4, "screening": -3.29e-05, "electrons": "35 σ, 36 π, 10 δ", "spin": 3, "S²": 4.86, "highest_filled_level_eV": -2.98, "dipole_D": 5.33, "spin_in_other_methods": {"Hartree–Fock": 7}, "next_configuration_eV": 0.56, "starts_tried": 19}, {"distance_Å": 2.6, "screening": -6.44e-05, "electrons": "35 σ, 36 π, 10 δ", "spin": 3, "S²": 5.15, "highest_filled_level_eV": -2.66, "dipole_D": 5.56, "spin_in_other_methods": {"Hartree–Fock": 7, "MP2": 5}, "next_configuration_eV": 0.5, "starts_tried": 18}]}, "convergence_with_the_basis": [{"distance_Å": 0.45, "r²SCAN_eV": {"double_zeta": 2965.7, "triple_zeta": 2909.6, "quadruple_zeta": 2898.0}, "triple_over_quadruple_in_%": 0.4}, {"distance_Å": 0.9, "r²SCAN_eV": {"double_zeta": 252.8, "triple_zeta": 246.2, "quadruple_zeta": 245.3}, "triple_over_quadruple_in_%": 0.4}, {"distance_Å": 1.4, "r²SCAN_eV": {"double_zeta": 25.79, "triple_zeta": 24.93, "quadruple_zeta": 24.71}, "triple_over_quadruple_in_%": 0.9}, {"distance_Å": 1.8, "r²SCAN_eV": {"double_zeta": 3.866, "triple_zeta": 3.708, "quadruple_zeta": 3.648}, "triple_over_quadruple_in_%": 1.6}], "against_VASP": {"about": "How close VASP's PAW files can come. These are other runs than those above: r²SCAN without spin and with Fermi smearing of 0.3 eV, for the pair and its atoms, so that both codes treat spin and occupations alike. The values are free energies. VASP had its PBE-made files, a cubic box of 11 Å and the stated cutoff. Its error is against PySCF with all electrons, and includes those of its frozen cores, its overlapping spheres, its cutoff and its box, and that of PySCF's basis. The box's reached 3.5% in tests with Cs, at 3 eV. VASP's error is given as a percentage only where the all-electron repulsion is over 3 eV. A null is a run that didn't converge or finish, as VASP's may not where its spheres overlap far.", "values": [{"distance_Å": 1.0, "all_electrons_eV": 146.5, "VASP_eV": {"Mn and Ba_sv at 400 eV": 155.1, "Mn_pv and Ba_sv at 400 eV": 232.4, "Mn_sv_GW and Ba_sv_GW at 900 eV": 168.5}, "error_in_%": {"Mn and Ba_sv at 400 eV": 5.9, "Mn_pv and Ba_sv at 400 eV": 58.6, "Mn_sv_GW and Ba_sv_GW at 900 eV": 15.0}}, {"distance_Å": 1.1, "all_electrons_eV": 90.88, "VASP_eV": {"Mn and Ba_sv at 400 eV": 107.2, "Mn_pv and Ba_sv at 400 eV": 155.9, "Mn_sv_GW and Ba_sv_GW at 900 eV": 102.3}, "error_in_%": {"Mn and Ba_sv at 400 eV": 18.0, "Mn_pv and Ba_sv at 400 eV": 71.5, "Mn_sv_GW and Ba_sv_GW at 900 eV": 12.6}}, {"distance_Å": 1.2, "all_electrons_eV": 56.86, "VASP_eV": {"Mn and Ba_sv at 400 eV": 73.72, "Mn_pv and Ba_sv at 400 eV": 102.6, "Mn_sv_GW and Ba_sv_GW at 900 eV": 61.32}, "error_in_%": {"Mn and Ba_sv at 400 eV": 29.7, "Mn_pv and Ba_sv at 400 eV": 80.4, "Mn_sv_GW and Ba_sv_GW at 900 eV": 7.8}}, {"distance_Å": 1.3, "all_electrons_eV": 34.62, "VASP_eV": {"Mn and Ba_sv at 400 eV": 49.48, "Mn_pv and Ba_sv at 400 eV": 65.19, "Mn_sv_GW and Ba_sv_GW at 900 eV": 36.11}, "error_in_%": {"Mn and Ba_sv at 400 eV": 42.9, "Mn_pv and Ba_sv at 400 eV": 88.3, "Mn_sv_GW and Ba_sv_GW at 900 eV": 4.3}}, {"distance_Å": 1.4, "all_electrons_eV": 20.41, "VASP_eV": {"Mn and Ba_sv at 400 eV": 31.74, "Mn_pv and Ba_sv at 400 eV": 39.53, "Mn_sv_GW and Ba_sv_GW at 900 eV": 20.81}, "error_in_%": {"Mn and Ba_sv at 400 eV": 55.5, "Mn_pv and Ba_sv at 400 eV": 93.6, "Mn_sv_GW and Ba_sv_GW at 900 eV": 1.9}}, {"distance_Å": 1.5, "all_electrons_eV": 11.28, "VASP_eV": {"Mn and Ba_sv at 400 eV": 19.24, "Mn_pv and Ba_sv at 400 eV": 22.61, "Mn_sv_GW and Ba_sv_GW at 900 eV": 11.36}, "error_in_%": {"Mn and Ba_sv at 400 eV": 70.6, "Mn_pv and Ba_sv at 400 eV": 100.5, "Mn_sv_GW and Ba_sv_GW at 900 eV": 0.7}}, {"distance_Å": 1.6, "all_electrons_eV": 5.437, "VASP_eV": {"Mn and Ba_sv at 400 eV": 10.83, "Mn_pv and Ba_sv at 400 eV": 12.03, "Mn_sv_GW and Ba_sv_GW at 900 eV": 5.458}, "error_in_%": {"Mn and Ba_sv at 400 eV": 99.2, "Mn_pv and Ba_sv at 400 eV": 121.3, "Mn_sv_GW and Ba_sv_GW at 900 eV": 0.4}}, {"distance_Å": 1.8, "all_electrons_eV": -0.407, "VASP_eV": {"Mn and Ba_sv at 400 eV": 2.018, "Mn_pv and Ba_sv at 400 eV": 2.048, "Mn_sv_GW and Ba_sv_GW at 900 eV": -0.383}}, {"distance_Å": 2.0, "all_electrons_eV": -2.256, "VASP_eV": {"Mn and Ba_sv at 400 eV": -1.127, "Mn_pv and Ba_sv at 400 eV": -1.129, "Mn_sv_GW and Ba_sv_GW at 900 eV": -2.226}}, {"distance_Å": 2.2, "all_electrons_eV": -2.597, "VASP_eV": {"Mn and Ba_sv at 400 eV": -2.043, "Mn_pv and Ba_sv at 400 eV": -2.025, "Mn_sv_GW and Ba_sv_GW at 900 eV": -2.563}}]}, "notes_on_the_results": {"doubts": ["At 1.5, 2, 2.2 Å a coupled-cluster amplitude is over 0.25, so one determinant describes the pair poorly, and MP2 and CCSD(T) are less sure there.", "At 1.4, 1.5, 1.6, 2 Å MP2 is over 1.5 eV and over 10% from CCSD(T), so its second order isn't enough there."]}, "run_times": ["a free atom's levels in PySCF, in r²SCAN and then Hartree–Fock, to choose its frozen core, 2 runs (1 atoms): 6 to 7 s each on 16 vCPUs (AMD EPYC).", "all-electron runs of a free atom in PySCF: a search of its configurations in r²SCAN, and then LDA, PBE0, ωB97M-V, Hartree–Fock, MP2 and CCSD(T), 2 runs (1 atoms): 37 to 74 s each on 16 vCPUs (AMD EPYC, Intel Xeon).", "all-electron runs of the pair at each distance in PySCF: a search of its configurations in r²SCAN, and then LDA, PBE0, ωB97M-V, Hartree–Fock, MP2 and CCSD(T) (2 atoms): 11,383 s on 32 vCPUs (Intel Xeon).", "a search of the pair's configurations, in all-electron Hartree–Fock in PySCF (2 atoms): 5,033 s on 16 vCPUs (AMD EPYC).", "all-electron runs of a free atom in PySCF, from each high-spin filling of its s and d orbitals: r²SCAN, LDA, PBE0, ωB97M-V, Hartree–Fock, MP2 and CCSD(T) (1 atoms): 79 s on 16 vCPUs (Intel Xeon).", "all-electron r²SCAN single points without spin in PySCF, of the pair and its atoms (2 atoms): 193 s on 16 vCPUs (AMD EPYC)."]}